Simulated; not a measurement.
{"formula": "Cu2CdSiSeS3", "space_group": "Cm", "property": "quasiparticle band gap", "method": {"name": "G₀W₀ from r²SCAN with the DFT code's correction for the incomplete basis, without phonons or spin–orbit coupling, but for the values that name the coupling", "program": "The DFT code, with the basis correction from", "known_error": "In our tests on 40 compounds of Cu, G₀W₀ from r²SCAN with the basis correction and the self-energy's diagonal alone missed 26 measured band gaps by 0.3 eV on average (by 14% in the median) and by 0.8 at worst, and was too wide in 6 and too narrow in 20. It lay from 0.19 eV below to 0.78 eV above the 14 measured optical gaps, which excitons can lower, and differed from them by 7% in the median. Spin–orbit coupling was included in those tests."}, "notes": ["For the gap with spin–orbit coupling, each band edge is moved as the coupling moves it in r²SCAN."], "values": {"band_gap_eV": 2.11, "gap_type": "direct", "valence_top_at": "Γ", "conduction_bottom_at": "Γ", "least_direct_gap_eV": 2.11, "numerical_error_eV": 0.25, "quasiparticle_weight_at_valence_top": 0.72, "quasiparticle_weight_at_conduction_bottom": 0.8, "gap_between_the_same_states_in_r²SCAN_eV": 1.24, "gap_between_the_same_states_with_bare_exchange_eV": 10.5, "band_gap_with_spin_orbit_eV": 2.1, "least_direct_gap_with_spin_orbit_eV": 2.1}, "structure": {"cell": {"a": 7.823, "b": 7.805, "c": 6.473, "beta": 126.49}, "sites": [["Cu", "4b", 0, 0.2357, 0], ["Cd", "2a", 0.4908, 0, 0.4784], ["Si", "2a", 0.9813, 0, 0.4806], ["Se", "2a", 0.3443, 0, 0.7537], ["S", "2a", 0.8945, 0, 0.7394], ["S", "4b", 0.3595, 0.2823, 0.2265]], "relaxed_in": "r²SCAN", "starting_structure": "a calculated one from the Open Quantum Materials Database"}, "ground_state": {"method": "r²SCAN", "program": "dft", "energy_above_hull_meV_per_atom": 14, "band_gap_eV": 1.24, "magnetic_order": "none"}, "notes_on_the_results": {"notes": ["On 75 k-points, with the screening and the empty bands cut off at 100 eV, G₀W₀'s gap is an unconverged 1.64 eV between the final edge states. Extrapolating the mesh, from 32 and 75 points, changes that by +0.01 eV. The DFT code's own correction for the incomplete basis, taken from two further runs on that finer mesh, one without it and one with it and with the program's own choice of bands and screening cutoff, changes it by +0.46 eV. The numerical error is about ±0.25 eV, mostly from the basis. The basis's share of that error isn't measured for this crystal, but is taken as 40% of the correction, and at least 0.25 eV.", "The compact d levels of Cu converge very slowly with the basis in GW, so where they form a band edge, the gap rests on the DFT code's correction for that basis, and may be off by a few tenths of an eV.", "Spin–orbit coupling changes r²SCAN's gap by under 0.02 eV.", "As is usual, this G₀W₀ takes only the self-energy's diagonal, and linearises the quasiparticle equation. The weights Z are from the runs without the basis correction.", "The DFT code gives the quasiparticle levels and their correction for the basis, and our own scripts extrapolate them in k-points and interpolate them onto a denser mesh of k-points."]}, "run_times": {"this_property": ["G₀W₀@r²SCAN quasiparticle energies with their ground state (8 atoms, 32 k-points, 409 bands, 100 eV screening cutoff): 2.0 min on 4 vCPUs (Intel Xeon).", "G₀W₀@r²SCAN quasiparticle energies with their ground state (8 atoms, 75 k-points, 409 bands, 100 eV screening cutoff): 23 s on 16 vCPUs (AMD EPYC).", "r²SCAN single point with band energies (8 atoms, 60 k-points, bands at 29 k-points): 15 s on 4 vCPUs (Intel Xeon).", "G₀W₀@r²SCAN quasiparticle energies without the basis correction, with their ground state (8 atoms, 75 k-points, 409 bands, 100 eV screening cutoff): 5.4 min on 4 vCPUs (Intel Xeon).", "G₀W₀@r²SCAN quasiparticle energies with the basis correction, with their ground state (8 atoms, 75 k-points, 264 bands, 100 eV screening cutoff): 4.0 min on 4 vCPUs (Intel Xeon).", "r²SCAN+SOC single point with band energies (8 atoms, 60 k-points, with a search for the band edges over many further k-points): 15 s on 16 vCPUs (Intel Xeon).", "Together these used 57 vCPU-minutes."]}}